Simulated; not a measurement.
{"formula": "Hf2FeSb", "space_group": "P2_1/m", "property": "magnetic moments under pressure", "method": {"name": "r²SCAN, from cells of slightly less and more volume with the shape and atoms relaxed, at 0 K", "program": "dft", "known_error": "In our tests of r²SCAN on three strongly magnetic metals, the net moment's fall with pressure was within 12% of the measured one in two of them, but three times too small in YFe₂, and in 29 crystals whose d ln m/d ln V was 1 or more, another meta-GGA found no magnetic order in half, and typically differed by a factor of two in the rest."}, "notes": ["The values leave out spin–orbit coupling.", "The remaining notes are on the crystal's structure and ground state.", "r²SCAN puts the magnetic metals Cr, Fe and Co too low in energy beside many of their compounds, so one that has been made can seem unstable, most of all where that element is among its competing phases.", "r²SCAN can give a metal moments that are too large, or that the real one lacks, and can choose the wrong order."], "values": {"log_moment_slope_with_log_volume": 1.67, "hydrostatic_bulk_modulus_GPa": 119}, "structure": {"cell": {"a": 5.682, "b": 3.732, "c": 7.782, "beta": 107.33}, "sites": [["Hf", "2e", 0.1685, 0.25, 0.4053], ["Hf", "2e", 0.7615, 0.25, 0.9456], ["Fe", "2e", 0.1136, 0.25, 0.7879], ["Sb", "2e", 0.6108, 0.25, 0.2877]], "relaxed_in": "r²SCAN", "starting_structure": "a calculated one from the Alexandria database"}, "ground_state": {"method": "r²SCAN", "program": "dft", "energy_above_hull_meV_per_atom": 107, "magnetic_order": "antiferromagnetic"}, "notes_on_the_results": {"notes": ["With 2% less and more volume (steps of 0.02 in ln V), and the shape and atoms relaxed, in the same magnetic order, the pressure changes by +2.49 and −2.26 GPa, which is a bulk modulus of 119 GPa. Each 1% of volume changes a by 0.33%, b by 0.40% and c by 0.24%, and the angles too.", "The integral of the spin density's size, which is 0.65 μB per atom, changes by −3.41% when squeezed and by +3.28% when stretched, so d ln m/d ln V is 1.67."]}, "run_times": {"this_property": ["r²SCAN relaxation in a fixed cell, 9 runs (16 atoms, 280 k-points, spin-polarised): from 84 s (3 steps) to 3.0 min (4 steps) on 16 vCPUs, summing to 22 min."]}}